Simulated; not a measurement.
{"material": "amorphous Ti₀.₈Ga₀.₂O₁.₉ on 4H-SiC", "family": "amorphous insulators on GaN and silicon carbide", "design": {"channel": "4H-SiC", "host": "Ti", "guest": "Ga", "share": 0.2, "nitrogen": 0}, "what": "one cell of amorphous Ti₀.₈Ga₀.₂O₁.₉", "formula": "Ga8Ti32O76", "method": "Quenched from the melt with the learned potential PET-MAD, which also gave the vibrations, and relaxed with its cell in r²SCAN (our DFT code). The gap with vibrations is from one snapshot, so its difference from the gap at rest is noisy. A gap is at Γ. It passes over one filled level for every 20 anions, and up to as many empty ones that are spread over fewer than ten atoms. The number of empty levels that are passed over is 2 in r²SCAN, 1 in HSE06, and in dielectric-dependent PBE0 1 at rest and 4 in the snapshot. So those four gaps may not all end on the same level. With 1 empty level passed over in each, and the same filled ones, the gaps would be 3.47, 4.69, 5.46 and 4.85 eV. Our DFT code is version 0.2.0, and VASP is version 6.6.1, in our patched build r10. PET-MAD gives forces in two ways, as the gradient of its energy and by a quicker direct prediction, which needn't agree with it. This cell was quenched with the gradient, and the glasses in the method's own check against measurements with the direct forces. The optical permittivity is from r²SCAN in VASP.", "check_against_measurements": {"summary": "Barriers for holes were compared with 18 photoemission values from three groups, mostly of simple oxides on GaN. A change of insulator within one group's values was 0.63 eV off, against 1.03 eV for predicting no change, but among the metal oxides alone it was hardly better than predicting no change. Barriers for electrons failed the same check (1.6 eV off, no better than no change), and oxynitrides, the interface's own dipole and the other properties are unchecked.", "properties": {"barrier for holes": {"bar": "missed, with an error in a change of 0.63 eV, where 0.5 was allowed and predicting no change gives 1.03", "least_change_taken_as_resolved": "0.65 eV"}}, "failed": {"barrier for electrons": "an error in a change of 1.63 eV, against a bar of 0.50 and 1.60 for predicting no change"}}, "known_limit": "Against 12 measured cases on GaN and SiC, ten of this method's conduction edges were within about 0.8 eV, as often high as low. MgO's was about 3 eV too low, and that of an oxide of Al and Ti 1.5 eV too high. So a change in the barrier for electrons between insulators was no better than predicting none.", "caveats": ["By our own rule, a cell is partly crystallised if its cations' strongest Bragg peak is over half a perfect crystal's. Glassy ones have 0.15 to 0.4 of it, and some lie between.", "The hybrid's gaps of these glasses can miss those of real films by about 2 eV either way. Silica's is 9.9 eV against a measured 8.9 (Afanas'ev and Stesmans, 2000), and MgO's barriers on GaN are 2.3 eV for holes and 0.1 for electrons, against a measured 1.2 and 2.8 (Supardan and colleagues, 2019)."], "quench_ps": 15.6, "partly_crystallised": false, "density_g_cm3": 3.332, "optical_permittivity_zz": 4.008, "gap_ev": {"r2scan": 3.56, "hse06": 4.694, "dielectric_dependent_pbe0": 5.46, "dielectric_dependent_pbe0_with_vibrations": 5.191}, "cations": {"Ga": {"anions_around": 4.25, "median_bond_angstrom": 1.862}, "Ti": {"anions_around": 5.062, "median_bond_angstrom": 1.907}}, "largest_force_left_ev_angstrom": 0.046, "structure_from_learned_potential": {"lattice_angstrom": [[11.781, 0.0, 0.0], [0.0, 11.781, 0.0], [0.0, 0.0, 11.781]], "sites_fractional": [["O", 0.7327, 0.0609, 0.7494], ["Ga", 0.5555, 0.8828, 0.693], ["O", 0.3352, 0.3805, 0.9128], ["O", 0.2529, 0.9881, 0.6185], ["Ti", 0.8732, 0.0339, 0.8491], ["O", 0.7346, 0.0571, 0.1963], ["Ti", 0.5749, 0.8315, 0.4544], ["O", 0.8695, 0.7753, 0.0847], ["Ti", 0.7226, 0.7034, 0.8522], ["O", 0.4194, 0.1458, 0.6328], ["O", 0.9893, 0.7982, 0.5202], ["Ti", 0.9447, 0.3443, 0.8681], ["O", 0.6993, 0.1679, 0.4113], ["Ti", 0.2134, 0.8082, 0.0019], ["O", 0.0838, 0.3373, 0.932], ["O", 0.4848, 0.3221, 0.4776], ["Ti", 0.2601, 0.1325, 0.6483], ["Ti", 0.4806, 0.2822, 0.6213], ["O", 0.0787, 0.3309, 0.1479], ["Ti", 0.7732, 0.5301, 0.3295], ["O", 0.3139, 0.3447, 0.6369], ["O", 0.2311, 0.9186, 0.8763], ["O", 0.3511, 0.7482, 0.9591], ["O", 0.6946, 0.4081, 0.4048], ["O", 0.7793, 0.3696, 0.8037], ["Ti", 0.9525, 0.7924, 0.7056], ["O", 0.224, 0.1351, 0.7926], ["O", 0.0896, 0.5298, 0.3031], ["Ti", 0.8366, 0.7551, 0.4897], ["O", 0.712, 0.5971, 0.2127], ["O", 0.0912, 0.4634, 0.5414], ["Ti", 0.7216, 0.2185, 0.772], ["O", 0.6097, 0.7118, 0.98], ["O", 0.0272, 0.6413, 0.6549], ["O", 0.6345, 0.8282, 0.8131], ["O", 0.2647, 0.3648, 0.3814], ["O", 0.6862, 0.7347, 0.4198], ["Ti", 0.4895, 0.8103, 0.9212], ["Ti", 0.5236, 0.9067, 0.1748], ["O", 0.1752, 0.9577, 0.0704], ["O", 0.6062, 0.2144, 0.8603], ["Ti", 0.1265, 0.7362, 0.5645], ["Ti", 0.3015, 0.7747, 0.3232], ["O", 0.0083, 0.5728, 0.0922], ["Ga", 0.4278, 0.1993, 0.1638], ["Ga", 0.5571, 0.3585, 0.3468], ["Ti", 0.6267, 0.0938, 0.2929], ["O", 0.7927, 0.6073, 0.981], ["O", 0.1906, 0.4973, 0.7612], ["O", 0.4573, 0.2203, 0.0176], ["O", 0.1376, 0.2127, 0.5613], ["Ga", 0.2667, 0.8787, 0.7293], ["O", 0.0862, 0.7397, 0.9451], ["O", 0.2123, 0.9012, 0.3066], ["Ti", 0.9495, 0.6817, 0.9889], ["Ga", 0.7144, 0.7037, 0.1019], ["O", 0.0517, 0.3149, 0.3755], ["O", 0.6799, 0.8468, 0.1616], ["O", 0.5025, 0.9211, 0.0184], ["O", 0.2972, 0.6133, 0.2733], ["Ga", 0.2042, 0.3556, 0.5247], ["Ti", 0.0012, 0.4587, 0.4012], ["O", 0.8569, 0.156, 0.5765], ["Ti", 0.4067, 0.6651, 0.6006], ["Ti", 0.5004, 0.3203, 0.9185], ["O", 0.6255, 0.9505, 0.5744], ["O", 0.8774, 0.6001, 0.4225], ["O", 0.3817, 0.5543, 0.4964], ["O", 0.4098, 0.5785, 0.7284], ["O", 0.884, 0.7488, 0.8441], ["O", 0.279, 0.7465, 0.6383], ["O", 0.4775, 0.0561, 0.2057], ["O", 0.9607, 0.9552, 0.1972], ["Ti", 0.8216, 0.937, 0.1295], ["Ti", 0.735, 0.4679, 0.9146], ["O", 0.818, 0.98, 0.9821], ["O", 0.603, 0.4229, 0.9754], ["O", 0.86, 0.387, 0.0063], ["O", 0.0006, 0.3357, 0.7131], ["O", 0.883, 0.4397, 0.2665], ["Ti", 0.0491, 0.4969, 0.7118], ["O", 0.2144, 0.1773, 0.0115], ["Ti", 0.1602, 0.2718, 0.2668], ["Ga", 0.9537, 0.4271, 0.1248], ["O", 0.2984, 0.2839, 0.1812], ["Ti", 0.1628, 0.5885, 0.1716], ["O", 0.484, 0.3647, 0.7586], ["Ti", 0.2121, 0.3325, 0.0205], ["O", 0.4185, 0.8107, 0.2094], ["O", 0.6553, 0.2679, 0.6272], ["O", 0.1391, 0.1212, 0.2648], ["O", 0.4262, 0.8793, 0.7775], ["Ti", 0.7499, 0.28, 0.5009], ["O", 0.9604, 0.5068, 0.8387], ["O", 0.5373, 0.7509, 0.6024], ["Ti", 0.7887, 0.0076, 0.5962], ["O", 0.5568, 0.2404, 0.25], ["O", 0.1855, 0.7411, 0.1446], ["O", 0.1932, 0.7172, 0.4324], ["O", 0.8689, 0.1909, 0.852], ["Ti", 0.1166, 0.9773, 0.2139], ["O", 0.8178, 0.9182, 0.4796], ["O", 0.8863, 0.3576, 0.5058], ["Ga", 0.9845, 0.2535, 0.5798], ["O", 0.2259, 0.488, 0.0838], ["O", 0.8949, 0.9452, 0.7025], ["Ti", 0.17, 0.0596, 0.9216], ["O", 0.0228, 0.0388, 0.8867], ["O", 0.4217, 0.7858, 0.4274], ["O", 0.5858, 0.9463, 0.3444], ["Ti", 0.3543, 0.4971, 0.3569], ["O", 0.809, 0.7372, 0.6341], ["O", 0.1001, 0.8363, 0.7021], ["Ti", 0.3376, 0.4465, 0.7657], ["O", 0.482, 0.4748, 0.2837], ["O", 0.686, 0.5725, 0.7976]]}, "structure_after_r2scan": {"lattice_angstrom": [[11.321, -0.485, -0.113], [-0.485, 12.075, 0.01], [-0.113, 0.01, 12.07]], "sites_fractional": [["O", 0.7348, 0.0542, 0.7552], ["Ga", 0.5558, 0.8693, 0.6939], ["O", 0.345, 0.3777, 0.9103], ["O", 0.2323, 0.9578, 0.6351], ["Ti", 0.8723, 0.0387, 0.8571], ["O", 0.7266, 0.0715, 0.1856], ["Ti", 0.5655, 0.8596, 0.4517], ["O", 0.8643, 0.7848, 0.0905], ["Ti", 0.7179, 0.6932, 0.8615], ["O", 0.4063, 0.1416, 0.614], ["O", 0.9824, 0.8016, 0.5503], ["Ti", 0.9462, 0.3522, 0.8595], ["O", 0.7051, 0.1873, 0.404], ["Ti", 0.2214, 0.8186, 0.0162], ["O", 0.09, 0.3573, 0.9259], ["O", 0.5343, 0.3227, 0.4895], ["Ti", 0.2494, 0.1015, 0.6509], ["Ti", 0.4882, 0.2731, 0.6269], ["O", 0.0789, 0.3343, 0.1394], ["Ti", 0.7848, 0.5408, 0.3177], ["O", 0.3403, 0.3494, 0.6271], ["O", 0.2357, 0.9183, 0.8863], ["O", 0.3528, 0.7523, 0.9678], ["O", 0.6935, 0.4279, 0.3894], ["O", 0.7728, 0.362, 0.8099], ["Ti", 0.9393, 0.8036, 0.7113], ["O", 0.241, 0.1261, 0.7944], ["O", 0.1377, 0.4866, 0.3051], ["Ti", 0.8186, 0.7622, 0.4981], ["O", 0.7087, 0.6009, 0.2079], ["O", 0.0948, 0.4006, 0.5328], ["Ti", 0.7201, 0.2084, 0.779], ["O", 0.6126, 0.715, 0.9872], ["O", 0.046, 0.5958, 0.5905], ["O", 0.6344, 0.8119, 0.8111], ["O", 0.2779, 0.3408, 0.3819], ["O", 0.6685, 0.762, 0.4219], ["Ti", 0.496, 0.814, 0.9249], ["Ti", 0.5235, 0.9271, 0.1689], ["O", 0.1879, 0.9674, 0.0744], ["O", 0.5951, 0.193, 0.858], ["Ti", 0.1202, 0.7296, 0.5634], ["Ti", 0.2842, 0.7899, 0.3167], ["O", 0.0091, 0.5816, 0.1052], ["Ga", 0.4235, 0.208, 0.1584], ["Ga", 0.5389, 0.3758, 0.3454], ["Ti", 0.6247, 0.1136, 0.2861], ["O", 0.7964, 0.6002, 0.9836], ["O", 0.2051, 0.4797, 0.74], ["O", 0.4421, 0.2011, 0.0122], ["O", 0.1404, 0.1889, 0.567], ["Ga", 0.2588, 0.8569, 0.748], ["O", 0.0883, 0.7464, 0.9608], ["O", 0.1973, 0.9146, 0.305], ["Ti", 0.9426, 0.6929, 0.005], ["Ga", 0.706, 0.7172, 0.1154], ["O", 0.0371, 0.28, 0.3558], ["O", 0.6761, 0.8552, 0.173], ["O", 0.5202, 0.9286, 0.0139], ["O", 0.3033, 0.6338, 0.2767], ["Ga", 0.2263, 0.3208, 0.5223], ["Ti", 0.0096, 0.4128, 0.3892], ["O", 0.8674, 0.1432, 0.5784], ["Ti", 0.3973, 0.6528, 0.6111], ["Ti", 0.4992, 0.3004, 0.9179], ["O", 0.6188, 0.9554, 0.5815], ["O", 0.8581, 0.6367, 0.412], ["O", 0.3501, 0.5554, 0.5002], ["O", 0.43, 0.572, 0.7337], ["O", 0.8803, 0.7482, 0.8537], ["O", 0.2757, 0.7337, 0.645], ["O", 0.4739, 0.0702, 0.2005], ["O", 0.9579, 0.9772, 0.1953], ["Ti", 0.8126, 0.9549, 0.1315], ["Ti", 0.7344, 0.4613, 0.9172], ["O", 0.8094, 0.9832, 0.9845], ["O", 0.6036, 0.4026, 0.9848], ["O", 0.8666, 0.3933, 0.9997], ["O", 0.9947, 0.3242, 0.7093], ["O", 0.8997, 0.4482, 0.2665], ["Ti", 0.0572, 0.4792, 0.6868], ["O", 0.2016, 0.1906, 0.0055], ["Ti", 0.1731, 0.2831, 0.2548], ["Ga", 0.9595, 0.4305, 0.1206], ["O", 0.3082, 0.308, 0.1659], ["Ti", 0.173, 0.591, 0.1711], ["O", 0.4955, 0.3507, 0.7625], ["Ti", 0.216, 0.3427, 0.0163], ["O", 0.4053, 0.8373, 0.1979], ["O", 0.6618, 0.25, 0.6348], ["O", 0.1707, 0.1356, 0.252], ["O", 0.427, 0.8691, 0.7836], ["Ti", 0.7195, 0.3013, 0.494], ["O", 0.9691, 0.5008, 0.8078], ["O", 0.5205, 0.7548, 0.5916], ["Ti", 0.7948, 0.0094, 0.6057], ["O", 0.5485, 0.2586, 0.2534], ["O", 0.1887, 0.7477, 0.1561], ["O", 0.179, 0.7317, 0.4271], ["O", 0.8715, 0.1913, 0.8618], ["Ti", 0.1223, 0.9948, 0.2091], ["O", 0.8229, 0.921, 0.4939], ["O", 0.8783, 0.3542, 0.4947], ["Ga", 0.9878, 0.2526, 0.5741], ["O", 0.2329, 0.5041, 0.0784], ["O", 0.9039, 0.9494, 0.717], ["Ti", 0.182, 0.061, 0.9268], ["O", 0.0293, 0.0363, 0.8932], ["O", 0.4111, 0.819, 0.4125], ["O", 0.5891, 0.9729, 0.3424], ["Ti", 0.319, 0.5087, 0.3599], ["O", 0.7941, 0.7327, 0.6416], ["O", 0.0946, 0.788, 0.7286], ["Ti", 0.3542, 0.4377, 0.7635], ["O", 0.4566, 0.4858, 0.3017], ["O", 0.6784, 0.5601, 0.8091]]}, "run_times": ["r²SCAN and HSE06 on the channel's crystal in our DFT code (8 atoms): 8 s on 16 vCPUs (Intel Xeon).", "melt and quench of the insulator on the channel with PET-MAD, 10 runs (267 atoms): 665 to 1,457 s each on 16 vCPUs (AMD EPYC, Intel Xeon).", "r²SCAN relaxation of the stack in our DFT code, 10 runs (363 atoms): 190 to 359 s each on 16 vCPUs (AMD EPYC, Intel Xeon).", "melt, quench and vibrations of the glass with PET-MAD, on its energy's gradient, 6 runs (116 atoms): 4,272 to 4,612 s each on 4 vCPUs (AMD EPYC).", "r²SCAN relaxation of the glass in our DFT code, 6 runs (116 atoms): 158 to 660 s each on 16 vCPUs (AMD EPYC).", "levels of the glass in our DFT code, once with HSE06 and twice with dielectric-dependent PBE0, 6 runs (116 atoms): 365 to 1,112 s each on 16 vCPUs (AMD EPYC, Intel Xeon)."]}